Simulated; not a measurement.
{"formula": "LaMn2Ni3", "space_group": "P6/mmm", "property": "relaxed structure and formation energy", "method": {"name": "r²SCAN", "program": "dft", "known_error": "On magnetic metals in our tests, it missed measured formation enthalpies by 0.08 eV per atom and volumes by 2% on average. Its competing phases and elements may have used any of our builds. Put on one zero, their energies agreed within 0.13 meV per atom in nine of ten, but about one magnetic run in fifty ended in another state."}, "notes": ["A learned potential took the relaxation's first steps, and DFT finished it. No distortion of lower symmetry was looked for, except any that an order of spins or orbitals brings, so the crystal may be unstable against one.", "The hull is built from a list of measured and predicted phases of these elements, in the same method. Most of those were relaxed by a learned potential and then loosely by DFT, which in a few left the potential's cell as it was.", "In our tests the cohesive energies of 22 transition metals missed by 0.4 eV per atom on average, and a compound carries its elements' errors in proportion.", "The states at the Fermi level are averaged over about 0.1 eV.", "Our list of phases has no other structure of this formula, so none was compared.", "The relaxed crystal is itself among the listed phases, one from the Materials Project.", "r²SCAN can give a metal moments that are too large, or that the real one lacks, and can choose the wrong order.", "r²SCAN's large moments on Mn made several metals' volumes over 5% too large in our tests."], "structure": {"cell": {"a": 5.26, "c": 3.914}, "sites": [["La", "1a", 0, 0, 0], ["Mn", "2c", "1/3", "2/3", 0], ["Ni", "3g", 0.5, 0, 0.5]], "relaxed_in": "r²SCAN", "before_relaxation": {"source": "a calculated one from the Materials Project", "space_group": "P6/mmm", "cell": {"a": 5.194, "c": 3.997}, "sites": [["La", "1a", 0, 0, 0], ["Mn", "2c", "1/3", "2/3", 0], ["Ni", "3g", 0.5, 0, 0.5]]}}, "values": {"formation_energy_eV_per_atom": -0.244, "energy_above_hull_meV_per_atom": 39, "cohesive_energy_eV_per_atom": 4.3, "band_gap_eV": 0.0, "states_at_fermi_level_per_eV_per_atom": 0.5, "unenhanced_sommerfeld_coefficient_mJ_per_K2_per_mol_of_atoms": 1.17, "density_g_per_cm3": 7.52, "volume_Å3_per_atom": 15.63, "magnetic_order": "ferromagnetic", "kind_of_order_is_decided_in_this_method": true, "net_moment_μB_per_formula_unit": 8.49, "dimensions_of_bonding": 3, "is_polar": false, "nearest_neighbours_Å": {"Mn–Ni": 2.48, "La–Mn": 3.04}, "neighbours": {"La": "6 Mn at 3.04 Å, 12 Ni at 3.28 Å and 2 La at 3.91 Å", "Mn": "6 Ni at 2.48 Å, 3 La at 3.04 Å and 3 Mn at 3.04 Å", "Ni": "4 Mn at 2.48 Å, 4 Ni at 2.63 Å and 4 La at 3.28 Å [icosahedron]"}, "lowest_mixture_of_other_formulas": [{"formula": "MnNi", "space_group": "Pm-3m", "share_of_atoms": 0.667, "formation_energy_eV_per_atom": -0.292, "structure_is_from": "the Materials Project"}, {"formula": "LaNi", "space_group": "Cmcm", "share_of_atoms": 0.333, "formation_energy_eV_per_atom": -0.264, "structure_is_from": "the Materials Project"}], "energy_above_that_mixture_meV_per_atom": 39}, "notes_on_the_results": {"notes": ["The formation energy is relative to double hcp La, antiferromagnetic δ-Mn (lower in r²SCAN than its usual form) and ferromagnetic fcc Ni."]}, "run_times": {"relaxation_and_ground_state": ["r²SCAN single point, 12 runs (spin-polarised): from 8 s (6 atoms, 150 k-points) to 37 s (12 atoms, 216 k-points, light settings) on 4 vCPUs (AMD EPYC), summing to 3.3 min.", "r²SCAN single point, 5 runs (spin-polarised): from 12 s (12 atoms, 240 k-points, light settings) to 25 s (12 atoms, 600 k-points) on 16 vCPUs (AMD EPYC), summing to 97 s.", "r²SCAN relaxation (6 atoms, 490 k-points, spin-polarised, 6 steps): 28 s on 4 vCPUs (AMD EPYC).", "r²SCAN relaxation, 3 runs (spin-polarised): from 14 s (6 atoms, 1,300 k-points, 6 steps) to 31 s (12 atoms, 448 k-points, 4 steps) on 16 vCPUs (AMD EPYC), summing to 67 s.", "r²SCAN single point with band energies (6 atoms, 1,300 k-points, bands at 213 k-points, spin-polarised): 11 s on 16 vCPUs (AMD EPYC).", "Together these used 62 vCPU-minutes."]}}